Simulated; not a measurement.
{"formula": "CuAu5Zn8", "space_group": "I-4", "property": "electric field gradients and quadrupole couplings", "method": {"name": "r²SCAN", "program": "dft", "known_error": "These runs use's own PAW data, which differ from the ground state's."}, "notes": ["The gradients are for atoms at rest. Vzz is the tensor's principal value of largest size. A coupling is the size of eQVzz/h, for the isotope's tabulated quadrupole moment Q (Stone, IAEA, INDC(NDS)-0833, 2021). A site's number counts its element's sites in the structure's order.", "Spin–orbit coupling is left out, which can move the gradients at and beside Au. In our tests it moved some heavy elements' by next to nothing, and Bi's in Bi₂Se₃ by over half."], "caution": "Some of these results are doubtful; see the notes after them.", "values": {"sites": {"Cu": {"Vzz_1e21_V_per_m2": -2.08, "asymmetry": 0.0, "isotope": "63Cu", "quadrupole_coupling_size_MHz": 11.1, "highest_NQR_line_MHz": 5.53}, "Au1": {"Vzz_1e21_V_per_m2": 6.69, "asymmetry": 0.0, "Vzz_axis": "along c", "isotope": "197Au", "quadrupole_coupling_size_MHz": 88.5, "highest_NQR_line_MHz": 44.2}, "Au2": {"Vzz_1e21_V_per_m2": 8.97, "asymmetry": 0.5, "Vzz_axis": "at 52° to its shortest bond (to Zn)", "isotope": "197Au", "quadrupole_coupling_size_MHz": 119, "highest_NQR_line_MHz": 61.7}, "Zn1": {"Vzz_1e21_V_per_m2": 2.42, "asymmetry": 0.26, "isotope": "67Zn", "quadrupole_coupling_size_MHz": 7.14, "highest_NQR_line_MHz": 2.11}, "Zn2": {"Vzz_1e21_V_per_m2": -4.25, "asymmetry": 0.72, "isotope": "67Zn", "quadrupole_coupling_size_MHz": 12.5, "highest_NQR_line_MHz": 3.47}}}, "structure": {"cell": {"a": 7.326, "c": 8.292}, "sites": [["Cu", "2a", 0, 0, 0], ["Au", "2c", 0, 0.5, 0.25], ["Au", "8g", 0.1268, 0.2219, 0.5794], ["Zn", "8g", 0.0921, 0.1606, 0.2507], ["Zn", "8g", 0.0733, 0.3221, 0.9064]], "relaxed_in": "r²SCAN", "starting_structure": "a calculated one from the Alexandria database"}, "ground_state": {"method": "r²SCAN", "program": "dft", "energy_above_hull_meV_per_atom": 94, "magnetic_order": "none"}, "notes_on_the_results": {"notes": ["At Au1, a coarser mesh of k-points changes the gradient by 6%.", "By Löwdin's projections in the DFT code, Au1's d orbitals hold 9.82 electrons, and dxy + dx²−y² − (dxz + dyz)/2 − dz² is −0.05, with z along the axis of Vzz; Au2's d orbitals hold 9.78 electrons, and dxy + dx²−y² − (dxz + dyz)/2 − dz² is −0.02, with z along the axis of Vzz. These counts move charge from anions to cations, so they compare only between sites with like neighbours, and to about 0.03 electron. A positive imbalance makes Vzz more positive, but uneven p orbitals, which aren't counted, often outweigh it.", "The gradient at Au1 and Au2 is less sure than the known error says. Those of linear gold(I) were 11 to 38% too small, and those of square-planar gold(III) up to 1.9 mm/s off, most of all where the measured one is near zero.", "At Cu, Zn1 and Zn2, a coarser mesh of k-points may change the gradient by up to a quarter, or by 0.04 × 10²¹ V/m² where it is small.", "The remaining notes are on the crystal's structure and ground state.", "The crystal's relaxation moved far from the starting structure."]}, "run_times": {"this_property": ["r²SCAN single point with electric field gradients (14 atoms, 864 k-points): 2.5 min on 4 vCPUs (Intel Xeon).", "r²SCAN single point with electric field gradients on a coarser k-mesh as a check (14 atoms, 384 k-points): 78 s on 4 vCPUs (Intel Xeon).", "r²SCAN single point (14 atoms, 384 k-points): 38 s on 16 vCPUs (Intel Xeon).", "Together these used 25 vCPU-minutes."]}}